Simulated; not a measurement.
{"formula": "BaPd2As2", "space_group": "P2_1/m", "property": "plasma frequency and Fermi velocity", "method": {"name": "r²SCAN", "program": "The DFT code and BoltzTraP2 26.3.1", "known_error": "In our tests on 28 metals, its plasma frequencies missed the measured ones by 13% in the median and were mostly too high, most of all in the magnets Fe and FeSn, at 1.7 and 2.6 times the measured."}, "notes": ["BoltzTraP2 interpolated the bands from 5430 irreducible k-points. The sums over the Fermi surface are at 300 K, without spin–orbit coupling. The plasma frequency is Drude's, unscreened. All electrons are taken to have one mean free path λ, which isn't calculated. Correlations that make electrons heavier are left out."], "caution": "The crystal's structure or ground state is in some doubt; see the notes after the results.", "structure": {"cell": {"a": 4.58, "b": 4.555, "c": 10.155, "beta": 90.2}, "sites": [["Ba", "2e", 0.2486, 0.25, 0.2485], ["Pd", "2e", 0.2522, 0.25, 0.886], ["Pd", "2e", 0.721, 0.25, 0.4988], ["As", "2e", 0.2382, 0.25, 0.6236], ["As", "2e", 0.7525, 0.25, 0.9992]], "relaxed_in": "r²SCAN", "starting_structure": "a calculated one from the Alexandria database"}, "values": {"plasma_frequency_eV": 4.03, "rms_fermi_velocity_1e5_m_per_s": 4.91, "resistivity_times_mean_free_path_1e-16_ohm_m2": 16.7, "lowest_plasma_frequency_eV": 1.48, "highest_plasma_frequency_eV": 4.82, "resistivity_times_mean_free_path_along_best_axis_1e-16_ohm_m2": 11.7, "resistivity_times_mean_free_path_along_worst_axis_1e-16_ohm_m2": 92.0}, "ground_state": {"method": "r²SCAN", "program": "dft", "energy_above_hull_meV_per_atom": 16, "magnetic_order": "none"}, "notes_on_the_results": {"notes": ["The plasma frequency is 4.82 eV along b, 4.82 along a and 1.48 along c, with a root mean square of 4.03. On their own k-mesh, these sums have 0.54 states per eV and atom at the Fermi level.", "The resistivity times λ is 11.7 × 10⁻¹⁶ Ω m² along b, 12.0 at 2° from the normal to the bc plane and 92.0 at 2° from c, with a harmonic mean of 16.7.", "The remaining notes are on the crystal's structure and ground state.", "The crystal lies 16 meV per atom above another structure of this formula, one from the Materials Project in space group I4/mmm."]}, "run_times": {"this_property": ["r²SCAN single point with band energies, 14 runs (10 atoms, 210 k-points): from 9 s (bands at 105 k-points) to 59 s (bands at 1,086 k-points) on 16 vCPUs, summing to 6.8 min.", "BoltzTraP2, band interpolation and Boltzmann transport, 4 runs (10 atoms, 5 bands): from 3 s (105 irreducible k-points) to 19 s (1,901 irreducible k-points) on 4 vCPUs (Intel Xeon), summing to 34 s.", "BoltzTraP2, band interpolation and Boltzmann transport (10 atoms, 5 bands, 5,430 irreducible k-points): 64 s on 32 vCPUs (AMD EPYC).", "Together these used 2.4 vCPU-hours."]}}